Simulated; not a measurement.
{"formula": "Pb4Zr3TiO12", "space_group": "I4mm", "property": "second-order optical susceptibility", "method": {"name": "r²SCAN perturbation theory to third order, for the electrons at low frequency with the ions held", "program": "The DFT code, with our own scripts for the figures over directions", "known_error": "In our tests on 17 crystals with gaps over 1.5 eV in r²SCAN, a main entry was typically 15% from the one measured with infrared light and at worst 3 times it, in NaNO₂, and small entries were far rougher."}, "notes": ["The response has local fields but no excitons, and keeps r²SCAN's own gap, which is about 2.7 eV on its k-mesh, though a mesh can miss the band edges.", "d is half of χ⁽²⁾, in Voigt's notation with x, y and z along a, b and c. Symmetry, and Kleinman's at low frequency, gives the entries that aren't listed, and all change sign in the inverted crystal.", "A powder's d is Kurtz and Perry's root mean square over orientations, which ignores phase matching. The largest d is a size, without its sign.", "Where a cation has a lone pair, as Pb, Bi and Sn can, r²SCAN can greatly overstate the polar distortion, as it did in PbTiO₃ and Sn₂P₂S₆.", "The tests that give the known error had no compound of Pb.", "The values leave out spin–orbit coupling.", "The remaining notes are on the crystal's structure and ground state.", "The gap in r²SCAN is typically 20 to 30% too narrow, by our tests.", "With spin–orbit coupling a gap in r²SCAN is usually too narrow, so it needn't be nearer the real one than the gap without."], "caution": "Some of these results are doubtful; see the notes after them.", "structure": {"cell": {"a": 8.148, "c": 8.56}, "sites": [["Pb", "8c", 0.2385, 0.2385, 0], ["Zr", "2a", 0, 0, 0.2901], ["Zr", "4b", 0, 0.5, 0.2836], ["Ti", "2a", 0, 0, 0.774], ["O", "2a", 0, 0, 0.0598], ["O", "2a", 0, 0, 0.57], ["O", "4b", 0, 0.5, 0.0535], ["O", "8d", 0.2405, 0, 0.8204], ["O", "8d", 0.2511, 0, 0.3276]], "relaxed_in": "r²SCAN", "starting_structure": "an ordered model of a disordered alloy, made by putting other elements into a structure from the Materials Project or the Crystallography Open Database and relaxing it with the learned potential PET-OMat"}, "values": {"powder_d_pm_per_V": 8.45, "largest_d_with_pump_and_harmonic_polarised_alike_pm_per_V": 9.98, "light_polarised_for_that_d": "at θ = 53° from z, at any φ", "d_pm_per_V": {"d31": 8.51, "d33": 0.81}, "refractive_indices_for_light_polarised": {"across c": 2.401, "along c": 2.34}, "miller_ratio_pm_per_V": 0.083}, "ground_state": {"method": "r²SCAN", "program": "dft", "energy_above_hull_meV_per_atom": 40, "magnetic_order": "none"}, "notes_on_the_results": {"notes": ["Miller's ratio is the powder's d over the cube of the mean linear susceptibility. The run bounds its own numerical error at 0.01 pm/V in an entry of d.", "A vibration at Γ is imaginary, at 60i cm⁻¹, so in r²SCAN the crystal would distort, unless zero-point motion or heat holds it. The values are for the structure as it stands.", "The remaining notes are on the crystal's structure and ground state.", "Another structure of this formula, one from the Materials Project in space group Pm, lies 9 meV per atom below the crystal."]}, "run_times": {"this_property": ["r²SCAN DFPT Raman tensors and χ⁽²⁾ with their ground state (20 atoms, 4×4×4 k-mesh, further k-points of its own for the field's response): 1.8 min on 16 vCPUs (AMD EPYC)."]}}